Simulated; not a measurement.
{"formula": "TiTaZn2", "space_group": "P4/mmm", "property": "plasma frequency and Fermi velocity", "method": {"name": "r²SCAN", "program": "The DFT code and BoltzTraP2 26.3.1", "known_error": "In our tests on 28 metals, its plasma frequencies missed the measured ones by 13% in the median and were mostly too high, most of all in the magnets Fe and FeSn, at 1.7 and 2.6 times the measured."}, "notes": ["BoltzTraP2 interpolated the bands from 300 irreducible k-points. The sums over the Fermi surface are at 300 K, without spin–orbit coupling. The plasma frequency is Drude's, unscreened. All electrons are taken to have one mean free path λ, which isn't calculated. Correlations that make electrons heavier are left out.", "These are the figures of the magnetic order that is given, and can change much with that order.", "The remaining notes are on the crystal's structure and ground state.", "r²SCAN can give a metal moments that are too large, or that the real one lacks, and can choose the wrong order."], "caution": "The crystal's structure or ground state is in some doubt; see the notes after the results.", "values": {"plasma_frequency_eV": 5.17, "rms_fermi_velocity_1e5_m_per_s": 6.07, "resistivity_times_mean_free_path_1e-16_ohm_m2": 11.6, "lowest_plasma_frequency_eV": 3.69, "highest_plasma_frequency_eV": 5.76, "resistivity_times_mean_free_path_along_best_axis_1e-16_ohm_m2": 9.37, "resistivity_times_mean_free_path_along_worst_axis_1e-16_ohm_m2": 21.9, "spin_polarisation_of_current_percent": 1}, "structure": {"cell": {"a": 2.821, "c": 7.81}, "sites": [["Ti", "1a", 0, 0, 0], ["Ta", "1b", 0, 0, 0.5], ["Zn", "2h", 0.5, 0.5, 0.2467]], "relaxed_in": "r²SCAN", "starting_structure": "a calculated one from the Alexandria database"}, "ground_state": {"method": "r²SCAN", "program": "dft", "energy_above_hull_meV_per_atom": 69, "magnetic_order": "ferromagnetic", "kind_of_order_is_decided_in_this_method": false}, "notes_on_the_results": {"notes": ["The plasma frequency is 5.76 eV in the ab plane and 3.69 along c, with a root mean square of 5.17.", "The resistivity times λ is 9.37 × 10⁻¹⁶ Ω m² in the ab plane and 21.9 along c, with a harmonic mean of 11.6.", "The mean plasma frequency is 3.68 eV for the majority spin and 3.63 eV for the minority spin, which add in squares. In these sums the two spins have 0.23 and 0.20 states per eV and atom, with root-mean-square velocities of 5.90 and 6.27 × 10⁵ m/s. With one relaxation time, the current's spin polarisation is 1%, in favour of the majority spin.", "The remaining notes are on the crystal's structure and ground state.", "The magnetic order is undecided, since the lowest states are too close to rank with confidence."]}, "run_times": {"this_property": ["r²SCAN single point with band energies, 3 runs (4 atoms, 3,456 k-points, spin-polarised): from 8 s (bands at 320 k-points) to 13 s (bands at 300 k-points) on 16 vCPUs (AMD EPYC), summing to 33 s.", "BoltzTraP2, band interpolation and Boltzmann transport, 2 runs (4 atoms, 9 bands): 18 s (300 irreducible k-points) and 19 s (126 irreducible k-points) on 4 vCPUs (AMD EPYC).", "Together these used 11 vCPU-minutes."]}}